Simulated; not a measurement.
{"formula": "TiGeSe4", "space_group": "Cmc2_1", "property": "infrared spectrum", "method": {"name": "r²SCAN+rVV10, from the harmonic vibrations at Γ and the Born charges, with the response to a field in r²SCAN", "program": "dft", "known_error": "In our tests of r²SCAN on 200 measured infrared and Raman lines of 41 crystals, half of the frequencies were within 1.6% and nine in ten within 7%, soft ones worst, but no intensity was compared with a measurement."}, "notes": ["By symmetry, the optical modes are 6A2, seen in Raman spectra alone; and 11A1 + 5B1 + 11B2, seen in both Raman and infrared spectra.", "Only a few kinds of bond are examined in naming a mode's motion, so it may also stretch others.", "The lines are at their harmonic, transverse frequencies. Stability away from Γ wasn't calculated. Intensities are areas, averaged over directions and for a mole of the formula as it's written. A relative one has the largest as 100, and is null where symmetry forbids the line. Brackets give the direction of the field that is absorbed. Only the main shares of the kinetic energy are given."], "caution": "The crystal's structure or ground state is in some doubt; see the notes after the results.", "values": {"infrared_active_lines": 27, "strongest_line_cm-1": 234, "its_intensity_km_per_mol": 546, "total_intensity_km_per_mol": 1064, "highest_polar_longitudinal_frequency_cm-1": 335, "lines": [{"frequency_cm-1": 49, "symmetry": "A1 (∥ c)", "relative_intensity": 0, "raman_active": true, "kinetic_energy": "Se 74%, Ge 22%"}, {"frequency_cm-1": 59, "symmetry": "A2", "relative_intensity": null, "raman_active": true, "kinetic_energy": "Se 88%"}, {"frequency_cm-1": 63, "symmetry": "A2", "relative_intensity": null, "raman_active": true, "kinetic_energy": "Se 85%"}, {"frequency_cm-1": 70, "symmetry": "B1 (∥ a)", "relative_intensity": 2, "raman_active": true, "kinetic_energy": "Se 98%"}, {"frequency_cm-1": 74, "symmetry": "B2 (∥ b)", "relative_intensity": 0, "raman_active": true, "kinetic_energy": "Se 95%"}, {"frequency_cm-1": 77, "symmetry": "A1 (∥ c)", "relative_intensity": 0, "raman_active": true, "kinetic_energy": "Se 83%"}, {"frequency_cm-1": 90, "symmetry": "A2", "relative_intensity": null, "raman_active": true, "kinetic_energy": "Se 67%, Ge 33%"}, {"frequency_cm-1": 101, "symmetry": "B1 (∥ a)", "relative_intensity": 1, "raman_active": true, "kinetic_energy": "Se 72%, Ge 26%"}, {"frequency_cm-1": 104, "symmetry": "B2 (∥ b)", "relative_intensity": 0, "raman_active": true, "kinetic_energy": "Se 77%, Ge 19%"}, {"frequency_cm-1": 113, "symmetry": "B2 (∥ b)", "relative_intensity": 0, "raman_active": true, "kinetic_energy": "Se 89%"}, {"frequency_cm-1": 115, "symmetry": "A2", "relative_intensity": null, "raman_active": true, "kinetic_energy": "Se 95%"}, {"frequency_cm-1": 116, "symmetry": "A1 (∥ c)", "relative_intensity": 0, "raman_active": true, "kinetic_energy": "Se 84%"}, {"frequency_cm-1": 117, "symmetry": "A1 (∥ c)", "relative_intensity": 0, "raman_active": true, "kinetic_energy": "Se 85%"}, {"frequency_cm-1": 117, "symmetry": "B1 (∥ a)", "relative_intensity": 11, "raman_active": true, "kinetic_energy": "Se 93%"}, {"frequency_cm-1": 126, "symmetry": "B2 (∥ b)", "relative_intensity": 0, "raman_active": true, "kinetic_energy": "Se 87%"}, {"frequency_cm-1": 136, "symmetry": "A1 (∥ c)", "relative_intensity": 4, "raman_active": true, "kinetic_energy": "Se 80%, Ge 19%"}, {"frequency_cm-1": 150, "symmetry": "B2 (∥ b)", "relative_intensity": 0, "raman_active": true, "kinetic_energy": "Se 58%, Ge 41%"}, {"frequency_cm-1": 163, "symmetry": "B2 (∥ b)", "relative_intensity": 0, "raman_active": true, "kinetic_energy": "Se 99%"}, {"frequency_cm-1": 167, "symmetry": "A1 (∥ c)", "relative_intensity": 5, "raman_active": true, "kinetic_energy": "Se 98%"}, {"frequency_cm-1": 218, "symmetry": "B1 (∥ a)", "relative_intensity": 5, "raman_active": true, "kinetic_energy": "Ge 45%, Se 43%", "motion": "stretches Ge–Se"}, {"frequency_cm-1": 219, "symmetry": "A2", "relative_intensity": null, "raman_active": true, "kinetic_energy": "Se 48%, Ge 43%", "motion": "stretches Ge–Se"}, {"frequency_cm-1": 226, "symmetry": "B2 (∥ b)", "relative_intensity": 0, "raman_active": true, "kinetic_energy": "Se 52%, Ge 37%", "motion": "stretches Ge–Se"}, {"frequency_cm-1": 228, "symmetry": "A1 (∥ c)", "relative_intensity": 32, "raman_active": true, "kinetic_energy": "Se 55%, Ge 44%", "motion": "stretches Ge–Se"}, {"frequency_cm-1": 234, "symmetry": "A2", "relative_intensity": null, "raman_active": true, "kinetic_energy": "Ti 78%, Se 17%"}, {"frequency_cm-1": 234, "symmetry": "B1 (∥ a)", "relative_intensity": 100, "raman_active": true, "kinetic_energy": "Ti 75%, Se 21%"}, {"frequency_cm-1": 243, "symmetry": "A1 (∥ c)", "relative_intensity": 14, "raman_active": true, "kinetic_energy": "Ti 39%, Se 37%, Ge 24%"}, {"frequency_cm-1": 264, "symmetry": "B2 (∥ b)", "relative_intensity": 1, "raman_active": true, "kinetic_energy": "Ti 43%, Se 33%, Ge 24%"}, {"frequency_cm-1": 270, "symmetry": "A1 (∥ c)", "relative_intensity": 0, "raman_active": true, "kinetic_energy": "Ti 53%, Se 42%"}, {"frequency_cm-1": 275, "symmetry": "B2 (∥ b)", "relative_intensity": 5, "raman_active": true, "kinetic_energy": "Se 49%, Ti 29%, Ge 23%"}, {"frequency_cm-1": 304, "symmetry": "A1 (∥ c)", "relative_intensity": 0, "raman_active": true, "kinetic_energy": "Se 39%, Ti 33%, Ge 27%"}, {"frequency_cm-1": 305, "symmetry": "B2 (∥ b)", "relative_intensity": 1, "raman_active": true, "kinetic_energy": "Ti 50%, Se 30%, Ge 20%"}, {"frequency_cm-1": 330, "symmetry": "B2 (∥ b)", "relative_intensity": 2, "raman_active": true, "kinetic_energy": "Se 59%, Ti 38%", "motion": "stretches Se–Se"}, {"frequency_cm-1": 333, "symmetry": "A1 (∥ c)", "relative_intensity": 6, "raman_active": true, "kinetic_energy": "Se 51%, Ti 44%"}]}, "structure": {"cell": {"a": 3.61, "b": 14.987, "c": 10.16}, "sites": [["Ti", "4a", 0, 0.1541, 0], ["Ge", "4a", 0, 0.2756, 0.1943], ["Se", "4a", 0, 0.1175, 0.7303], ["Se", "4a", 0, 0.2277, 0.4255], ["Se", "4a", 0, 0.3993, 0.6758], ["Se", "4a", 0, 0.4727, 0.4744]], "relaxed_in": "r²SCAN+rVV10", "starting_structure": "a calculated one from the Alexandria database"}, "ground_state": {"method": "r²SCAN+rVV10", "program": "dft", "energy_above_hull_meV_per_atom": 49, "magnetic_order": "none"}, "notes_on_the_results": {"notes": ["The Born charges, as means over directions and each element's atoms, are 2.16 for Ti, 2.54 for Ge and −1.18 for Se. A line's dipole needn't follow from the mean Born charges, since their principal values run from 0.58 to 4.04 for Ti, from 1.18 to 3.23 for Ge and from −2.86 to 0.46 for Se.", "The remaining notes are on the crystal's structure and ground state.", "In r²SCAN+rVV10, a gap as narrow as this crystal's is often half the real one, or less."]}, "run_times": {"this_property": ["r²SCAN+rVV10 finite-difference Γ-point phonons with their ground state (12 atoms, 144 k-points): 6.0 min on 16 vCPUs (Intel Xeon).", "r²SCAN DFPT permittivity and Born charges with their ground state (12 atoms, 144 k-points, further k-points of its own for the field's response): 2.3 min on 16 vCPUs (Intel Xeon).", "Together these used 2.2 vCPU-hours."]}}